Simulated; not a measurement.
{"formula": "YWN3", "space_group": "C2/c", "property": "spin–orbit splittings at the band edges", "method": {"name": "r²SCAN with spin–orbit coupling", "program": "dft", "known_error": "In our tests on 11 semiconductors with no atom heavier than tellurium, r²SCAN's split-off energies were typically 5% under the measured ones (in Carrier and Wei, arXiv:cond-mat/0403409), while its gaps are usually too narrow, and its spin splittings have had only one test against measurement (Sakano et al., arXiv:1205.3005)."}, "notes": ["The bands, and so the gap, were made self-consistent with spin–orbit coupling, with no atom moved.", "The crystal has an inversion, which with time reversal keeps every level twofold, so no band's spins are split.", "Coordinates of k are in the reciprocal axes of the conventional cell.", "The remaining notes are on the crystal's structure and ground state.", "The gap in r²SCAN is typically 20 to 30% too narrow, by our tests."], "structure": {"cell": {"a": 10.995, "b": 9.486, "c": 6.237, "beta": 111.23}, "sites": [["Y", "4e", 0, 0.0893, 0.25], ["Y", "4e", 0, 0.7059, 0.25], ["W", "8f", 0.209, 0.4093, 0.2321], ["N", "8f", 0.1112, 0.1097, 0.6535], ["N", "8f", 0.1329, 0.2418, 0.154], ["N", "8f", 0.143, 0.501, 0.4436]], "relaxed_in": "r²SCAN", "starting_structure": "a calculated one from the Materials Project"}, "values": {"r²SCAN_gap_without_the_coupling_eV": 2.72, "r²SCAN_gap_with_the_coupling_eV": 2.69, "valence_top_at": "near k = (0, 0.11, 0)", "conduction_bottom_at": "near k = (0.14, 0, −0.41)", "valence_spin_splitting_meV": 0, "valence_spin_splitting_coefficient_α_eV_Å": 0, "conduction_spin_splitting_meV": 0, "conduction_spin_splitting_coefficient_α_eV_Å": 0}, "ground_state": {"method": "r²SCAN", "program": "dft", "energy_above_hull_meV_per_atom": 0, "magnetic_order": "none"}, "notes_on_the_results": {"notes": ["Without the coupling, neither edge is a threefold level that lies clear of the other bands, so no split-off energy is given."]}, "run_times": {"this_property": ["r²SCAN+SOC single point with band energies (20 atoms, 36 k-points, with a search for the band edges): 5.7 min on 16 vCPUs (AMD EPYC)."]}}